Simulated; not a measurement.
{"material": "amorphous SiO₂/largely crystalline HfO₂ with an oxide layer of 50% B and 50% Ca, at 10.9×10¹⁴ cations/cm²", "family": "thinner and thicker dipole layers between amorphous silica and largely crystalline hafnia", "design": {"dopant": "B", "codopant": "Ca", "share": 50, "cations": 12}, "added_cations_1e14_per_cm2": {"B": 5.44, "Ca": 5.44}, "method": "Learned potentials made this structure. NEP89 quenched the two films, and PET-MAD relaxed them, and then, with every mass set to 25 u, melted the middle of the stack at 5000 K, held it at 3200 K for 4.5 ps, cooled it to 1400 K in 9 ps and then to 100 K, and relaxed it. r²SCAN at 500 eV (PAW, Γ point, dipole correction) then relaxed it for up to 12 steps, towards 0.12 eV/Å. Atoms tagged 0 stayed where the potentials put them, and those tagged 2 moved as one body. The undoped stacks' and crystalline oxides' values were calculated beforehand in the DFT code, with the same PAW files. A threshold shift is the vacuum step of a blank, which is the same stack with a layer of HfO₂, less this stack's. The blank's layer has as many cations as this one. What HSE06 adds to the blank is taken from a blank with eight. No cell was tested for whether bonds still join the silica to the hafnia.", "check_against_measurements": "At this dose the method failed its check. With La, Al and Y, mean shifts from the blank were 0.37 V off, where predicting no shift gives 0.29, though the three came out in the measured order. From the stack with no layer, which wasn't the check's zero, they were 0.20 V off. The measured values were interpolated or scaled from other doses, and the other elements and quantities are unchecked at this one. No measured shift was compared for B. No measured shift was compared for Ca.", "limits": "There is no silicon channel, gate metal or fixed charge, and the layer was put at the interface by hand. The potentials have no explicit long-range electrostatics. PET-MAD's energies favour large dipoles more than r²SCAN's do, so it probably exaggerates differences between layers. The slab's free faces can set its gap. The melt's height is fixed by an assumed volume for each oxide, which the added thickness mostly repeats.", "note": "This is one small glass. Its step scatters from glass to glass by 0.6 to 1.2 V, depending on the layer, so only the mean of many is a prediction. A state's shares are as the DFT code divides it among the atoms, and another division would give other shares.", "zero_of_the_shifts": "The blank only adds HfO₂ to HfO₂, which should shift nothing, yet its vacuum step lies 0.41 ± 0.05 V from that of the stack with no layer, for an unknown cause. So the zero of these shifts is unsure by about that much, and those from the blank were mostly more negative than the measured ones.", "threshold_shift_of_all_cells_V": {"mean": -0.853, "standard_error": 0.074, "cells": 128, "mean_from_the_stack_with_no_layer": -0.443}, "r2SCAN": {"vacuum_step_hafnia_less_silica_eV": -1.809, "slab_gap_eV": 3.628, "highest_filled_state_shares": {"O": 0.94, "Si": 0.05, "Hf": 0.0, "Ca": 0.01, "B": 0.0}, "lowest_empty_state_shares": {"O": 0.39, "Si": 0.0, "Hf": 0.6, "Ca": 0.0, "B": 0.01}, "threshold_shift_V": 0.005, "largest_force_left_eV_per_angstrom": 0.039, "dopants": {"B": {"effective_coordination_number": 2.77, "oxygen_bond_angstrom": 1.348, "share_of_its_oxygens_on_Si": 0.06, "share_of_its_oxygens_on_Hf": 0.75}, "Ca": {"effective_coordination_number": 4.8, "oxygen_bond_angstrom": 2.315, "share_of_its_oxygens_on_Si": 0.52, "share_of_its_oxygens_on_Hf": 0.44}}, "Si_O_Si_bridges": 43, "oxygens_on_one_Si": 11, "O_O_bonds": 0}, "structure_from_the_learned_potentials": {"cell_angstrom": [10.5, 10.5, 30.0], "elements": "O O Si O O O O O O Si Si O Si Si Si O O O Si O O O Si O O O Si Si O O Si O O O Si O Si O O Si O O O O O Si O Si O Si Si O O Si Si Si O O O O O Si O O O O Si Si O O O O Hf Hf O Hf O O Hf O Hf O O Hf Hf O Hf O Hf O O O O O O Hf O O O O O Hf O Hf O O Hf Hf O O Hf O O O O O O O O O Hf O O O O Hf O O Hf Hf Hf O O Hf O Hf Hf O O O O O Hf O O Ca Ca B Ca B O Ca O O B O O B B Ca O O O B O O O O O Ca O", "tags": "100001000111110101000100000111101001000111011101100111001001000100101010111212121111222121222211111122111121212122212122121122121111222222221122111111111111111111111111111", "positions_angstrom": [[5.246, 4.571, 10.362], [2.27, 1.735, 8.578], [4.449, 5.534, 6.381], [8.019, 7.15, 5.388], [8.524, 3.012, 6.613], [9.633, 3.486, 11.424], [5.318, 6.712, 5.64], [0.569, 9.319, 8.828], [6.514, 10.289, 7.878], [4.143, 9.477, 10.234], [9.057, 4.973, 11.527], [5.653, 8.775, 9.819], [9.163, 4.073, 16.849], [5.42, 0.678, 14.299], [6.81, 8.898, 8.696], [9.115, 3.862, 15.226], [5.598, 1.404, 6.015], [8.303, 9.082, 9.368], [6.651, 0.181, 6.28], [6.735, 7.722, 7.586], [9.37, 0.597, 8.032], [4.196, 1.207, 13.328], [8.494, 4.187, 7.725], [1.124, 5.967, 8.504], [9.398, 8.479, 7.079], [2.342, 7.92, 7.357], [1.857, 1.486, 6.99], [9.491, 2.56, 10.086], [4.76, 0.393, 10.806], [1.576, 3.959, 9.943], [8.213, 4.532, 14.081], [7.057, 4.287, 8.426], [2.882, 2.131, 11.178], [2.818, 5.676, 6.287], [5.484, 4.293, 8.77], [2.626, 2.534, 17.138], [4.62, 2.615, 6.513], [8.17, 0.663, 5.844], [8.886, 5.684, 7.309], [5.718, 6.026, 14.051], [10.063, 5.877, 10.628], [7.48, 5.043, 11.154], [1.88, 10.378, 6.759], [4.748, 6.226, 15.383], [7.343, 3.577, 13.123], [1.101, 5.504, 10.057], [4.791, 5.529, 7.976], [1.794, 2.372, 9.99], [9.637, 8.285, 13.673], [1.972, 9.331, 7.992], [1.638, 6.504, 7.037], [8.144, 1.77, 10.109], [10.115, 2.975, 17.568], [6.243, 4.089, 11.83], [9.27, 1.555, 6.709], [6.573, 7.714, 5.966], [2.016, 6.221, 11.135], [0.367, 1.914, 6.432], [4.869, 4.063, 5.781], [5.64, 2.538, 11.646], [4.868, 2.918, 8.115], [9.285, 6.987, 6.427], [3.149, 9.836, 8.984], [5.241, 4.924, 12.913], [9.59, 3.572, 8.753], [6.321, 9.27, 5.494], [4.289, 1.634, 11.766], [9.541, 9.507, 8.335], [3.474, 8.601, 11.326], [3.066, 2.214, 6.193], [0.358, 1.668, 10.237], [0.346, 6.641, 6.035], [3.335, 1.485, 18.899], [8.233, 4.648, 20.548], [2.739, 6.697, 14.178], [3.103, 0.688, 23.075], [5.182, 2.098, 18.612], [8.352, 9.779, 22.596], [4.707, 9.149, 20.601], [6.601, 7.374, 24.609], [10.148, 1.623, 19.013], [1.644, 0.823, 15.593], [7.062, 2.974, 20.357], [6.64, 1.841, 17.196], [10.102, 5.935, 23.086], [3.098, 4.561, 24.56], [8.356, 3.271, 24.182], [2.878, 8.243, 20.727], [4.854, 8.522, 24.18], [1.298, 5.659, 18.917], [1.354, 7.051, 22.794], [4.851, 1.806, 22.789], [4.853, 7.054, 22.791], [3.1, 9.812, 24.543], [6.588, 5.546, 21.067], [1.174, 9.425, 20.424], [8.293, 1.148, 16.392], [9.238, 5.419, 13.11], [1.38, 0.46, 19.005], [10.091, 5.712, 20.868], [10.101, 7.374, 24.609], [3.103, 5.934, 23.086], [5.633, 1.747, 15.532], [3.103, 6.718, 19.161], [9.052, 9.695, 15.41], [10.08, 0.359, 20.86], [6.602, 5.938, 23.083], [4.751, 9.004, 16.844], [10.106, 2.121, 24.602], [10.116, 3.184, 20.27], [8.353, 8.525, 24.181], [3.002, 5.626, 20.909], [8.358, 4.53, 22.603], [1.357, 1.805, 22.784], [1.348, 9.777, 22.596], [2.642, 3.003, 19.978], [6.605, 9.817, 24.552], [3.518, 0.336, 20.616], [4.858, 9.778, 22.597], [10.107, 4.563, 24.56], [1.483, 9.601, 17.004], [3.102, 2.118, 24.609], [6.606, 8.554, 20.704], [10.174, 0.094, 17.323], [4.848, 4.527, 22.603], [4.852, 3.27, 24.184], [6.708, 0.641, 20.927], [6.603, 4.564, 24.554], [1.305, 4.381, 20.507], [8.247, 9.537, 20.407], [10.018, 6.728, 18.887], [9.964, 8.335, 20.372], [8.351, 7.054, 22.792], [10.104, 0.686, 23.076], [6.602, 2.124, 24.605], [1.353, 8.521, 24.18], [6.602, 0.688, 23.077], [3.105, 7.371, 24.612], [10.102, 9.815, 24.551], [8.354, 1.805, 22.789], [3.202, 7.737, 16.367], [4.534, 8.248, 18.793], [1.355, 3.27, 24.182], [1.353, 4.526, 22.601], [7.576, 3.721, 17.337], [4.18, 6.571, 11.541], [7.055, 0.458, 11.256], [3.461, 6.875, 15.254], [0.898, 6.982, 12.991], [7.211, 9.027, 17.652], [6.711, 0.268, 13.427], [7.294, 8.74, 14.215], [8.129, 1.157, 19.206], [4.504, 5.528, 18.585], [10.018, 8.849, 14.813], [0.697, 8.644, 15.47], [3.378, 10.343, 17.474], [2.147, 1.757, 16.266], [9.186, 0.171, 16.369], [6.459, 5.833, 17.435], [5.887, 7.363, 13.224], [5.021, 9.772, 15.05], [9.645, 5.597, 17.155], [7.253, 1.66, 20.189], [8.305, 8.836, 18.424], [6.696, 8.07, 16.784], [8.189, 6.004, 19.107], [6.385, 10.171, 17.716], [7.12, 5.558, 14.813], [4.879, 4.13, 20.35], [1.271, 8.265, 18.541]]}, "structure_after_r2SCAN": {"cell_angstrom": [10.5, 10.5, 30.0], "elements": "O O Si O O O O O O Si Si O Si Si Si O O O Si O O O Si O O O Si Si O O Si O O O Si O Si O O Si O O O O O Si O Si O Si Si O O Si Si Si O O O O O Si O O O O Si Si O O O O Hf Hf O Hf O O Hf O Hf O O Hf Hf O Hf O Hf O O O O O O Hf O O O O O Hf O Hf O O Hf Hf O O Hf O O O O O O O O O Hf O O O O Hf O O Hf Hf Hf O O Hf O Hf Hf O O O O O Hf O O Ca Ca B Ca B O Ca O O B O O B B Ca O O O B O O O O O Ca O", "tags": "100001000111110101000100000111101001000111011101100111001001000100101010111212121111222121222211111122111121212122212122121122121111222222221122111111111111111111111111111", "positions_angstrom": [[5.201, 4.549, 10.352], [2.27, 1.735, 8.578], [4.449, 5.534, 6.381], [8.019, 7.15, 5.388], [8.524, 3.012, 6.613], [9.594, 3.435, 11.416], [5.318, 6.712, 5.64], [0.569, 9.319, 8.828], [6.514, 10.289, 7.878], [4.12, 9.416, 10.225], [8.99, 4.913, 11.506], [5.666, 8.805, 9.824], [9.24, 3.746, 16.684], [5.418, 0.575, 14.18], [6.81, 8.898, 8.696], [9.042, 3.549, 15.075], [5.598, 1.404, 6.015], [8.302, 9.086, 9.367], [6.651, 0.181, 6.28], [6.735, 7.722, 7.586], [9.37, 0.597, 8.032], [4.144, 1.168, 13.321], [8.494, 4.187, 7.725], [1.124, 5.967, 8.504], [9.398, 8.479, 7.079], [2.342, 7.92, 7.357], [1.857, 1.486, 6.99], [9.453, 2.543, 10.057], [4.656, 0.342, 10.82], [1.518, 3.921, 9.933], [8.147, 4.333, 14.009], [7.057, 4.287, 8.426], [2.778, 2.088, 11.207], [2.818, 5.676, 6.287], [5.484, 4.293, 8.77], [2.745, 2.149, 16.82], [4.62, 2.615, 6.513], [8.17, 0.663, 5.844], [8.886, 5.684, 7.309], [5.738, 5.912, 13.984], [9.989, 5.82, 10.604], [7.418, 4.989, 11.144], [1.88, 10.378, 6.759], [4.752, 6.341, 15.277], [7.272, 3.429, 13.019], [1.031, 5.458, 10.029], [4.791, 5.529, 7.976], [1.737, 2.337, 9.981], [9.526, 8.178, 13.306], [1.972, 9.331, 7.992], [1.638, 6.504, 7.037], [8.068, 1.832, 10.017], [10.247, 2.636, 17.295], [6.174, 4.016, 11.78], [9.27, 1.555, 6.709], [6.573, 7.714, 5.966], [1.928, 6.171, 11.115], [0.367, 1.914, 6.432], [4.869, 4.063, 5.781], [5.535, 2.486, 11.564], [4.868, 2.918, 8.115], [9.285, 6.987, 6.427], [3.149, 9.836, 8.984], [5.177, 4.792, 12.922], [9.59, 3.572, 8.753], [6.321, 9.27, 5.494], [4.197, 1.588, 11.754], [9.541, 9.507, 8.335], [3.479, 8.497, 11.291], [3.066, 2.214, 6.193], [0.301, 1.626, 10.203], [0.346, 6.641, 6.035], [3.378, 1.1, 18.608], [8.294, 4.263, 20.243], [2.836, 6.522, 13.842], [3.161, 0.25, 22.784], [5.231, 1.737, 18.476], [8.41, 9.342, 22.305], [4.787, 8.784, 20.275], [6.659, 6.937, 24.318], [10.2, 1.241, 18.712], [1.785, 0.405, 15.3], [7.126, 2.567, 20.18], [6.719, 1.553, 17.091], [10.16, 5.498, 22.795], [3.156, 4.124, 24.268], [8.414, 2.833, 23.891], [2.98, 7.85, 20.428], [4.912, 8.085, 23.889], [1.389, 5.28, 18.655], [1.412, 6.614, 22.502], [4.909, 1.368, 22.498], [4.911, 6.616, 22.5], [3.158, 9.374, 24.252], [6.64, 5.127, 20.767], [1.259, 9.064, 20.124], [8.366, 0.9, 16.264], [9.153, 5.305, 13.109], [1.433, 0.104, 18.735], [10.162, 5.314, 20.597], [10.159, 6.936, 24.318], [3.161, 5.497, 22.795], [5.696, 1.581, 15.441], [3.178, 6.298, 18.927], [9.067, 9.562, 15.079], [10.146, -0.034, 20.574], [6.66, 5.5, 22.792], [4.824, 8.618, 16.537], [10.164, 1.683, 24.311], [10.153, 2.808, 19.967], [8.411, 8.088, 23.89], [3.071, 5.2, 20.642], [8.416, 4.092, 22.312], [1.415, 1.368, 22.493], [1.406, 9.339, 22.304], [2.651, 2.6, 19.681], [6.663, 9.38, 24.261], [3.545, -0.064, 20.339], [4.916, 9.34, 22.306], [10.165, 4.126, 24.269], [1.566, 9.192, 16.653], [3.161, 1.68, 24.318], [6.669, 8.148, 20.395], [10.271, -0.248, 17.013], [4.906, 4.09, 22.312], [4.91, 2.833, 23.893], [6.747, 0.216, 20.65], [6.661, 4.126, 24.263], [1.348, 3.977, 20.225], [8.317, 9.13, 20.135], [10.129, 6.377, 18.655], [10.044, 7.962, 20.123], [8.409, 6.617, 22.501], [10.162, 0.248, 22.785], [6.66, 1.686, 24.314], [1.411, 8.083, 23.889], [6.66, 0.251, 22.786], [3.163, 6.934, 24.321], [10.16, 9.378, 24.26], [8.412, 1.368, 22.498], [3.016, 7.66, 16.019], [4.628, 7.808, 18.462], [1.413, 2.832, 23.891], [1.411, 4.088, 22.31], [7.698, 3.432, 17.32], [4.051, 6.45, 11.594], [6.945, 0.482, 11.068], [3.418, 6.803, 14.97], [0.812, 6.848, 12.932], [7.272, 8.759, 17.377], [6.67, 0.23, 13.235], [7.296, 8.695, 13.904], [8.184, 0.801, 18.968], [4.561, 5.113, 18.321], [9.96, 8.674, 14.46], [0.623, 8.323, 15.09], [3.455, 9.952, 17.258], [2.279, 1.36, 15.954], [9.257, -0.074, 16.119], [6.565, 5.617, 17.342], [5.974, 7.184, 13.089], [5.066, 9.616, 14.855], [9.751, 5.264, 16.937], [7.311, 1.266, 19.964], [8.374, 8.563, 18.136], [6.804, 7.819, 16.475], [8.28, 5.733, 18.895], [6.398, 9.859, 17.484], [7.051, 5.317, 14.808], [4.94, 3.687, 20.078], [1.304, 7.914, 18.257]]}, "run_times": ["melt and quench of 2 cells with the learned potential PET-MAD, 64 runs (171 atoms): 2,069 to 6,524 s each on 4 vCPUs (AMD EPYC, Intel Xeon).", "r²SCAN relaxation, 128 runs (171 atoms): 123 to 849 s each on 16 vCPUs (AMD EPYC, Intel Xeon).", "HSE06 single point, 4 runs (171 atoms): 473 to 707 s each on 16 vCPUs (AMD EPYC)."]}